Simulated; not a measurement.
{"formula": "Rh2MnGa", "space_group": "P4/mmm", "property": "magnetocrystalline anisotropy and orbital moments", "method": {"name": "r²SCAN with spin–orbit coupling, in the projected form, by second variation, summed by tetrahedra", "program": "dft", "known_error": "On 20 ferromagnetic metals in our tests, given their measured structures and orders, it had the measured easy direction for 16 and the anisotropy constant within a factor of two for 10, but another order can reverse its sign. r²SCAN has no unique form for spins that can tilt. On 60 random magnets with small cells, in the DFT code but with smearing, older PAW data and coarser k-meshes, the spin–orbit part in its multicollinear form, which we trust less, differed from the projected form's by a median of 21%, and had the other sign for 6. In the projected form, second variation came within 10% of self-consistent runs for 56 of the 58 of those that had both."}, "notes": ["The anisotropy is for 0 K, and includes the dipolar energy. We haven't tested the orbital moments against measurements.", "The remaining notes are on the crystal's structure and ground state.", "r²SCAN can give a metal moments that are too large, or that the real one lacks, and can choose the wrong order."], "caution": "The crystal's structure or ground state is in some doubt; see the notes after the results.", "values": {"anisotropy_constant_MJ_per_m3": 0.22, "anisotropy_energy_meV_per_magnetic_atom": 0.076, "easy_axis": "c", "hard_axis": "a", "direction_is_clear_of_the_k_point_error": true, "orbital_moments_μB": {"spins along c": {"Rh": -0.002, "Mn": 0.021}, "spins along b": {"Rh": 0.002, "Mn": 0.019}}}, "structure": {"cell": {"a": 4.24, "c": 3.051}, "sites": [["Rh", "2e", 0, 0.5, 0.5], ["Mn", "1a", 0, 0, 0], ["Ga", "1c", 0.5, 0.5, 0]], "relaxed_in": "r²SCAN", "starting_structure": "a calculated one from the Open Quantum Materials Database"}, "ground_state": {"method": "r²SCAN", "program": "dft", "energy_above_hull_meV_per_atom": null, "magnetic_order": "antiferromagnetic", "kind_of_order_is_decided_in_this_method": false}, "notes_on_the_results": {"notes": ["In the calculated order, spins are parallel out to 3.05 Å, and opposed in 1/4 of the Mn–Mn pairs at 4.24 Å and in 1/4 at 5.22 Å. The real crystal's pattern can be another.", "Spin–orbit coupling is added to the collinear state by second variation. In r²SCAN the spin moments within atomic spheres are Rh ±0.40, ±0.29 and 0.00; Mn ±3.90; Ga ±0.04 and 0.00 μB. The magnetic atoms are taken to be those of Mn.", "The easiest direction is c. Spins along b cost 0.076 meV per magnetic atom more, and along a, the hardest, 0.241. The barrier between the first two is K = 0.223 MJ/m³, to within about 0.065 from the k-points and how they are summed. The order has less symmetry than the crystal, and this is for the domain whose spins are reversed by the shortest step along b and kept by that along a.", "In meV per magnetic atom, the energy along b less that along c is made of −0.106 from spin–orbit coupling in second variation with smearing, −0.004 from removing the smearing and +0.186 from the dipolar fields between the atoms (without a sample's shape). Half the change in each element's spin–orbit energy is Rh −0.104, Mn +0.005, Ga +0.010. That splits what two elements cause together equally between them, and would add up to the first part if second order were exact.", "Orbital moments are means over a site's atoms, projected on orthogonalised (Löwdin) atomic orbitals, in second variation, and positive where parallel to the atom's spin.", "The dipolar part is summed over the spin density of the run without spin–orbit coupling. It leaves out each atom's field on itself, taking an atom to be all the points that lie nearest to it.", "In its projected form, r²SCAN sees the spin density only along the direction that is being tested, so a tilt of the spins away from that direction has no exchange field.", "The finest k-mesh has 1,600 points. The directions' energies are summed on it by tetrahedra, which have no smearing but converge more slowly with the k-mesh. The density, the spin and orbital moments and the elements' shares have a Gaussian smearing of 0.1 eV. The PAW data and the cutoff, of 528 eV, are the defaults of the DFT code.", "The remaining notes are on the crystal's structure and ground state.", "The magnetic order is undecided, since the lowest states are too close to rank with confidence.", "In its magnetic order, a distortion strains the crystal by up to 0.3% and shifts atoms by up to 0.02 Å, which is averaged out in the structure that is given.", "The energy above the hull isn't given."]}, "run_times": {"this_property": ["r²SCAN single point (16 atoms, 200 k-points, spin-polarised): 81 s on 8 vCPUs (Intel Xeon).", "NumPy and SciPy, dipolar sum over the spin density: 9 s on 8 vCPUs (Intel Xeon).", "r²SCAN single point with force-theorem magnetic anisotropy, continued from the converged state (16 atoms, 200 k-points, 1,600-point k-mesh for the non-self-consistent bands, spin-polarised): 18 min on 8 vCPUs (Intel Xeon).", "Together these used 2.6 vCPU-hours."]}}